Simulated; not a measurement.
{"material": "amorphous In₈₀Ga₂₀ oxide", "family": "amorphous oxide semiconductors", "design": {"base": "In", "second": "Ga", "second_percent": 20, "third": null, "third_percent": 0, "fourth": null, "fourth_percent": 0}, "nominal_atomic_percent": {"Ga": 8.0, "In": 32.0, "O": 60.0}, "method": "One cell of this glass, which learned potentials quenched from the melt and DFT then relaxed. One cell's values scatter about the glass's. Springs kept the hot anions from pairing. So fast a quench leaves more disorder than a real glass has, and the composition may really crystallise or unmix. VASP then calculated the cells in r²SCAN+rVV10 at one k-point, without spin. A cell counts as relaxed if no force is over 0.15 eV/Å. A learned potential proposes how the ions follow a strain or a field, and directions in which it slides are pinned. That can leave one cell's modulus a fifth too high. The moduli are Voigt's averages, an upper bound. Neighbours are counted within 1.32 times the cation's usual distance to its three nearest anions, and their means are over the cations. The mean bond length averages each kind of bond's median. The formation energy is from the elements' crystals and molecules, whose runs had their own cutoff and k-meshes, with no correction. The electrons' responses are plain r²SCAN's. ε∞ is from our DFT code, by perturbation theory on a 3×3×3 mesh, with the cells as VASP had relaxed them. The ions' part of κ is VASP's, with Born charges from a finite field at one k-point. The spectrum is VASP's, of independent electrons on a 3×3×3 mesh, with the empty bands raised by HSE06's shift. Tauc's line is fitted where α is 30,000 to 200,000 per cm, and no gap is given where it ends well below the cells' lowest transitions. The index is at 633 nm, from our DFT code's ε∞, with that spectrum's dispersion.", "check_against_measurements": {"summary": "Against measurements on dense films and bulk glasses of oxides and oxynitrides, this method's mean error, and its root-mean-square error in a change, were: density 1% low and 5% (45 cases); Young's modulus 18% low and 21% (29 cases); index 1% high and 3% (34 cases); dielectric constant κ 3% low and 37% (76 cases); Tauc gap 13% low and 23% (31 cases, and 1 with no value). Over amorphous materials of all sorts, they were 1% high and 2% for 50 bond lengths, and 1% high and 13% for 53 coordination numbers. No formation energy or thermal conductivity was compared. Those cases had ε∞ from VASP's finite field at one k-point, so the index and κ with our DFT code's ε∞ haven't been compared with measurements.", "properties": {"density": {"bar": "met", "least_change_taken_as_resolved": "12%"}, "Young's modulus": {"bar": "missed, with an error in a change of 21% (23% among films), against a bar of 11% and 64% for predicting no change", "least_change_taken_as_resolved": "26%"}, "refractive index": {"bar": "missed, with an error in a change of 4.1% among films, against a bar of 3.5% and 19% for predicting no change", "least_change_taken_as_resolved": "7%"}, "dielectric constant κ": {"bar": "missed, with an error in a change of 37% (45% among films), against a bar of 15% and 90% for predicting no change", "least_change_taken_as_resolved": "57%"}, "mean bond length": {"bar": "missed, with an error in a change of 2.7% among films, against a bar of 2% and 22% for predicting no change", "least_change_taken_as_resolved": "4%"}, "mean coordination number": {"bar": "missed, with an error in a change of 13% (15% among films), against a bar of 10% and 69% for predicting no change", "least_change_taken_as_resolved": "17%"}}}, "atoms_in_the_cell": {"Ga": 8, "In": 32, "O": 60}, "density_g_per_cm3": 6.649, "youngs_modulus_gpa": 113.489, "mean_coordination": 5.4, "mean_bond_length_angstrom": 2.116, "formation_energy_ev_per_atom": -1.843, "static_dielectric_constant": 18.834, "refractive_index": 2.156, "bulk_modulus_gpa": 114.638, "shear_modulus_gpa": 42.505, "electronic_dielectric_constant": 4.371, "hse06_gap_between_levels_at_gamma_ev": 2.317, "failures": [], "structure_from_the_learned_potential": {"cubic_cell_side_angstrom": 10.906, "positions_angstrom": {"Ga": [[3.236, 6.08, 4.836], [10.666, 2.476, 3.242], [10.251, 0.2, 5.805], [10.057, 5.184, 5.286], [4.856, 9.576, 3.35], [0.809, 8.907, 9.988], [3.424, 9.927, 10.515], [3.746, 1.869, 10.732]], "In": [[3.82, 8.692, 7.604], [3.228, 6.866, 10.671], [2.211, 3.103, 5.046], [8.429, 5.035, 2.766], [2.533, 0.77, 7.725], [6.067, 1.486, 8.824], [6.425, 7.682, 9.224], [1.657, 6.097, 7.628], [8.459, 7.214, 0.34], [1.623, 8.768, 4.816], [9.011, 10.878, 8.974], [9.701, 7.478, 7.595], [10.145, 9.952, 1.542], [8.898, 8.175, 3.887], [5.625, 6.636, 2.353], [8.618, 2.259, 0.621], [7.857, 0.411, 3.711], [5.568, 2.461, 2.963], [8.252, 2.764, 5.91], [7.918, 4.525, 8.558], [0.099, 4.583, 10.788], [0.483, 6.977, 2.234], [4.259, 4.157, 7.943], [7.214, 9.348, 6.399], [2.666, 4.357, 1.869], [5.831, 4.42, 0.298], [5.141, 0.837, 5.815], [10.875, 2.898, 7.973], [0.815, 1.427, 0.054], [2.939, 0.734, 2.814], [6.504, 10.401, 0.884], [6.541, 6.138, 5.828]], "O": [[9.967, 6.293, 3.702], [0.222, 3.886, 4.522], [10.873, 8.862, 3.227], [2.301, 1.983, 9.524], [2.348, 9.925, 8.938], [2.749, 7.492, 6.274], [9.711, 1.125, 7.358], [4.365, 2.087, 7.437], [10.191, 2.586, 10.004], [1.573, 5.89, 0.801], [6.447, 6.416, 0.002], [4.921, 3.151, 9.812], [3.204, 4.495, 3.795], [5.812, 7.957, 7.243], [8.209, 9.749, 2.347], [8.392, 6.542, 8.964], [10.724, 10.505, 10.193], [1.374, 2.104, 6.693], [4.442, 8.438, 9.684], [3.083, 9.767, 3.73], [7.184, 1.401, 1.921], [7.703, 3.852, 10.523], [0.018, 6.471, 6.294], [5.051, 6.584, 4.441], [9.492, 4.157, 6.99], [2.576, 0.418, 0.747], [10.301, 1.052, 1.638], [8.141, 7.469, 5.768], [9.255, 3.243, 2.371], [3.99, 1.898, 4.371], [4.028, 2.749, 1.448], [2.226, 8.625, 0.315], [8.696, 9.203, 7.909], [2.042, 7.01, 3.723], [1.054, 3.23, 1.225], [3.387, 5.875, 8.875], [8.082, 4.745, 4.926], [4.838, 0.329, 10.32], [2.918, 4.782, 6.346], [9.661, 5.654, 1.01], [9.558, 1.543, 4.612], [5.255, 8.618, 1.851], [0.571, 7.621, 8.745], [4.21, 5.637, 1.119], [6.355, 4.403, 2.372], [7.498, 8.984, 10.52], [10.431, 8.172, 0.541], [0.74, 10.046, 6.135], [6.106, 10.014, 4.64], [7.626, 0.827, 10.218], [6.724, 1.911, 4.734], [7.689, 7.015, 2.499], [1.352, 1.668, 3.651], [7.343, 2.716, 7.764], [0.683, 4.662, 8.826], [6.089, 5.173, 7.59], [3.668, 10.423, 6.522], [5.005, 0.283, 2.372], [6.459, 0.1, 7.339], [8.839, 10.005, 5.11]]}}, "structure_relaxed_by_dft": {"cubic_cell_side_angstrom": 10.904, "positions_angstrom": {"Ga": [[3.244, 6.073, 4.834], [10.663, 2.468, 3.245], [10.256, 0.206, 5.823], [10.066, 5.186, 5.284], [4.861, 9.565, 3.347], [0.801, 8.909, 9.989], [3.42, 9.922, 10.52], [3.73, 1.872, 10.718]], "In": [[3.822, 8.676, 7.604], [3.212, 6.866, 10.669], [2.228, 3.09, 5.049], [8.426, 5.045, 2.764], [2.512, 0.743, 7.696], [6.058, 1.492, 8.821], [6.398, 7.654, 9.224], [1.666, 6.092, 7.624], [8.455, 7.224, 0.335], [1.622, 8.753, 4.825], [8.985, 10.871, 8.978], [9.706, 7.457, 7.6], [10.144, 9.954, 1.55], [8.901, 8.176, 3.892], [5.625, 6.642, 2.348], [8.605, 2.265, 0.63], [7.853, 0.411, 3.713], [5.565, 2.476, 2.979], [8.251, 2.774, 5.916], [7.911, 4.526, 8.574], [0.094, 4.586, 10.789], [0.491, 6.986, 2.232], [4.26, 4.149, 7.933], [7.23, 9.339, 6.406], [2.669, 4.363, 1.877], [5.798, 4.406, 0.311], [5.146, 0.828, 5.819], [10.883, 2.901, 7.978], [0.806, 1.431, 0.05], [2.937, 0.719, 2.816], [6.501, 10.398, 0.876], [6.538, 6.145, 5.838]], "O": [[9.972, 6.296, 3.692], [0.246, 3.891, 4.515], [10.884, 8.874, 3.238], [2.28, 1.968, 9.499], [2.339, 9.917, 8.936], [2.759, 7.484, 6.265], [9.708, 1.135, 7.375], [4.349, 2.077, 7.419], [10.173, 2.605, 10.01], [1.563, 5.888, 0.802], [6.445, 6.402, 0.01], [4.901, 3.155, 9.789], [3.247, 4.473, 3.796], [5.814, 7.957, 7.235], [8.202, 9.75, 2.333], [8.39, 6.543, 8.97], [10.713, 10.515, 10.192], [1.36, 2.095, 6.679], [4.434, 8.431, 9.688], [3.076, 9.746, 3.722], [7.18, 1.417, 1.936], [7.66, 3.827, 10.522], [0.041, 6.489, 6.279], [5.057, 6.598, 4.441], [9.497, 4.174, 7.002], [2.57, 0.427, 0.748], [10.298, 1.059, 1.648], [8.153, 7.458, 5.777], [9.273, 3.267, 2.356], [3.987, 1.881, 4.37], [4.067, 2.782, 1.42], [2.214, 8.625, 0.339], [8.743, 9.209, 7.883], [2.04, 6.99, 3.715], [1.079, 3.225, 1.208], [3.396, 5.876, 8.869], [8.077, 4.748, 4.928], [4.837, 0.329, 10.308], [2.92, 4.771, 6.343], [9.64, 5.652, 0.993], [9.552, 1.552, 4.62], [5.248, 8.616, 1.826], [0.579, 7.604, 8.75], [4.198, 5.652, 1.125], [6.35, 4.418, 2.386], [7.484, 8.983, 10.497], [10.425, 8.174, 0.544], [0.778, 10.072, 6.145], [6.123, 10.0, 4.641], [7.611, 0.83, 10.226], [6.718, 1.909, 4.748], [7.686, 7.032, 2.507], [1.356, 1.657, 3.657], [7.312, 2.736, 7.753], [0.711, 4.655, 8.83], [6.079, 5.2, 7.613], [3.685, 10.402, 6.518], [5.003, 0.281, 2.364], [6.486, 0.1, 7.345], [8.852, 10.004, 5.109]]}}, "run_times": ["melt and quench on the learned potential PET-MAD-S 1.6, 6 runs (100 atoms): 2,100 to 5,028 s each on 16 vCPUs (AMD EPYC, Intel Xeon).", "r²SCAN response to a field in our DFT code, 4 runs (100 atoms): 27 to 30 s each on one H100."]}